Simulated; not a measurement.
{"formula": "Sr8Cu3In4N5", "space_group": "Immm", "property": "vacancy", "of": {"defect": "Cu vacancy", "site": ["Cu", "2a", 0, 0, 0], "charge": 0}, "method": {"name": "r²SCAN supercell, relaxed in a fixed cell", "program": "dft", "known_error": "In 25 pure metals the vacancy's energy was 0.3 eV from the measured one on average and up to 1.1 eV off; no alloy or metallic compound was checked, and of magnetic compounds only two oxides, whose O vacancies were 0.3 and 0.9 eV too high."}, "notes": ["It is in a supercell of 60 atoms that repeats every 11.5 Å.", "In the compound the chemical potential of Cu is at most its element's, and wherever it is lower, the vacancy costs less by as much.", "An element's sites are numbered in the order in which the structure lists them."], "structure": {"cell": {"a": 3.819, "b": 12.393, "c": 18.948}, "sites": [["Sr", "8l", 0, 0.3482, 0.4019], ["Sr", "8l", 0, 0.352, 0.2109], ["Cu", "2a", 0, 0, 0], ["Cu", "4i", 0, 0, 0.1924], ["In", "4g", 0, 0.35, 0], ["In", "4i", 0, 0, 0.4177], ["N", "2b", 0, 0.5, 0.5], ["N", "8l", 0, 0.1506, 0.1944]], "relaxed_in": "r²SCAN", "starting_structure": "a measured one from the Crystallography Open Database"}, "values": {"formation_energy_with_its_atom_put_in_its_element_eV": 0.65, "the_same_with_no_atom_moved_eV": 1.18, "element_as": "fcc Cu (space group Fm-3m)", "change_of_net_moment_muB": 0.0}, "ground_state": {"method": "r²SCAN", "program": "dft", "energy_above_hull_meV_per_atom": 0, "magnetic_order": "none"}, "notes_on_the_results": {"notes": ["Of the sites that DFT relaxed, the cheapest is Cu1.", "Relaxing moves the nearest atoms: 2 N by 0.19 Å outwards.", "A learned potential (PET-OMat) gave DFT its first guess, and found no other low minimum by pushing the atoms around this vacancy. A further site was relaxed only with that potential, which puts Cu2 higher, though it can misrank them."]}, "run_times": {"this_property": ["The learned potential PET-OMat, relaxations of a supercell with a vacancy (59 atoms, 2 defect positions): 39 s on 16 vCPUs (AMD EPYC).", "r²SCAN relaxation in a fixed cell, 2 runs (16 k-points): 41 s (60 atoms, 7 steps) and 68 s (59 atoms, 6 steps) on 16 vCPUs.", "r²SCAN single point, 5 runs: from 22 s (59 atoms, 16 k-points) to 70 s (59 atoms, 5×5×5 k-mesh) on 16 vCPUs, summing to 3.5 min.", "r²SCAN single point (20 atoms, 48 k-points): 19 s on 4 vCPUs (AMD EPYC).", "Together these used 96 vCPU-minutes.", "Its runs, timed or not, include those on the perfect crystal, but not any shared ones behind its element's energy."]}}